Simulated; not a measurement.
{"formula": "Ru2HfGa", "space_group": "P4/mmm", "property": "Mössbauer parameters", "of": {"nucleus": "99Ru"}, "method": {"name": "r²SCAN", "program": "dft", "known_error": "In our tests its isomer shifts missed 11 measured ones by 0.06 mm/s on average, of a range of 1.9."}, "notes": ["The parameters are for atoms at rest. Velocities are for the γ ray of 89.4 keV. The coupling is eQVzz, for the excited level's tabulated quadrupole moment Q of +231 mb (Stone, IAEA, INDC(NDS)-0833, 2021).", "The isomer shift is against Ru metal, from the density at the nucleus by a straight line that is fitted to the measured shifts of 11 sites. Four of those are complex ions, which we calculated in salts of our own choice. We haven't compared this nucleus's calculated couplings with measured ones.", "Spin–orbit coupling is left out, which can move the gradients at and beside Hf. In our tests it moved some heavy elements' by next to nothing, and Bi's in Bi₂Se₃ by over half."], "values": {"sites": {"Ru": {"isomer_shift_mm_per_s": -0.38, "quadrupole_coupling_mm_per_s": -0.34, "Vzz_1e21_V_per_m2": -4.35, "asymmetry": 0, "Vzz_axis": "along c (towards a neighbouring Ru)"}}}, "structure": {"cell": {"a": 3.16, "c": 6.084}, "sites": [["Ru", "2g", 0, 0, 0.266], ["Hf", "1c", 0.5, 0.5, 0], ["Ga", "1d", 0.5, 0.5, 0.5]], "relaxed_in": "r²SCAN", "starting_structure": "a calculated one from the Open Quantum Materials Database"}, "ground_state": {"method": "r²SCAN", "program": "dft", "energy_above_hull_meV_per_atom": 16, "magnetic_order": "none"}, "notes_on_the_results": {"notes": ["By Löwdin's projections, Ru's d orbitals hold 7.48 electrons, and dxy + dx²−y² − (dxz + dyz)/2 − dz² is −0.09, with z along the axis of Vzz. These counts move charge from anions to cations, so they compare only between sites with like neighbours, and to about 0.03 electron. A positive imbalance makes Vzz more positive, but uneven p orbitals, which aren't counted, often outweigh it."]}, "run_times": {"this_property": ["r²SCAN single point with electric field gradients (4 atoms, 16,250 k-points): 14 s on 16 vCPUs (AMD EPYC).", "r²SCAN single point with electric field gradients (4 atoms, 6,498 k-points): 40 s on 4 vCPUs (Intel Xeon).", "r²SCAN single point (4 atoms, 3,388 k-points): 26 s on 4 vCPUs (Intel Xeon).", "Together these used 8.1 vCPU-minutes."]}}